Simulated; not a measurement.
{"fragment": "Al(Me-amd)Cl", "formula": "AlC4H9N2Cl", "abbreviations": {"Me-amd": "N,N'-dimethylacetamidinate, C4H9N2"}, "face": "RuAl(100)", "about": "Part of a network of reactions for the thermal atomic layer deposition of RuAl on itself. The slab was cut from the crystal at rev-vdW-DF2's lattice (a = 2.993 Å), and is 8.8 Å thick, with its lowest 57% of atoms held and Al outermost. In rev-vdW-DF2 it had the lowest surface energy of 8 endings of 5 low-index faces that aren't polar, each in its smallest cell, at chemical potentials midway between those of the film's equilibria with its two neighbouring solids. In rev-vdW-DF2's tests of this slab with Cl, CO and an adatom, a finer k-mesh than the energies' moved an energy of adsorption by up to 0.02 eV (0.9%), a wider cell (where the site was the same) by 0.02 eV (0.9%), and more held layers by 0.02 eV (1.2%), where the percentages are of those energies' mean size.", "method": "Plane-wave PAW DFT. rev-vdW-DF2 made the structures and vibrations, from starts that learned potentials proposed, and r²SCAN+rVV10, optB88-vdW and RPBE are single points on those structures. optB88-vdW is close kin to rev-vdW-DF2, so their agreement shows little, and RPBE has no dispersion, so it binds large fragments too weakly. A star marks what is adsorbed. Each fragment is alone in its cell on a clean face, where a film that grows is crowded and rough. Energies are electronic, with no zero-point energy unless they say so. The slab is Al48Ru36, with its lowest 48 atoms held, in a cell of 1.07 nm² by 27.5 Å, with a dipole correction. Its k-mesh is 2×2 shifted for structures and 3×3 for energies, which are extrapolated from a Gaussian smearing of 0.2 eV. Each energy had a search for lower electronic states. rev-vdW-DF2's also tested for a magnet, and the other methods have spin only where it found one. Free molecules and solids were relaxed in rev-vdW-DF2 too, in cells and meshes of their own, and each method has one cutoff for them and the slab. Atoms count as bonded within 1.22 times the sum of their covalent radii plus 0.1 Å, and hollows of different stacking aren't told apart. Wavenumbers are with the slab held still, so by the reduced mass the stretch of a bond to one of its atoms is too low, by up to about half where that atom is much the lighter.", "search": "The learned potential PET-MAD relaxed 112 starts, which were made by docking it at random sites. It then tried 96 changes to the lowest. Another learned potential relaxed 144 more starts. DFT relaxed 5 of the proposed structures.", "known_errors": ["Against 9 binding energies of H, O and small molecules on Ru, Rh and Ir, derived from measurements, the mean absolute error was 0.33 eV (29% of the mean size) in rev-vdW-DF2, 0.49 (43%) in r²SCAN+rVV10, 0.33 (29%) in optB88-vdW and 0.29 (25%) in RPBE. In rev-vdW-DF2, all of them were too strong. RPBE's error is mostly that of NH₃ and two alkanes, which it binds too weakly or not at all. In rev-vdW-DF2, 7 differences between them of over 0.2 eV (0.61 on average) were 25% off, and 100% had the right sign. So rev-vdW-DF2 missed our pass mark (0.2 eV and 25%, with differences under 50% off and 85% right in sign). Trends between faces are barely tested. No measured case had a halogen, a precursor or a large ligand, or was on Mo or a compound.", "In all 26 whole reactions that were checked against tabulated enthalpies (of metal halides, carbonyls and RuO₄), all four methods put the way from the gaseous precursor to the film too far uphill, by a mean 1.6 to 1.9 eV a molecule (47% to 57% of the mean size). Their spread doesn't show this error, and how it's shared among the steps is unknown.", "A random 75 early fragments were searched again, about three times as hard and from another seed. In rev-vdW-DF2 that found a state over 0.1 eV lower (3% of a mean formation energy) in 6 of them, by at most 0.8 eV. The larger ones among them had had about 50 to 65 starts on PET-MAD, where later ones have 112."], "first_starts_that_became_something_else_on_PET-MAD": {"Al(Me-amd)* + Cl*": 10}, "formation_energy_eV": {"reaction": "Al(solid) + 4 CH4(g) + 2 NH3(g) + HCl(g) → Al(Me-amd)Cl* + 7 H2(g)", "rev-vdW-DF2": 0.86, "r²SCAN+rVV10": 1.63, "optB88-vdW": 0.4, "RPBE": 3.19, "range": "2.79 eV, 184% of their mean size (1.23 eV without RPBE)", "signs": "agree"}, "in_rev-vdW-DF2": {"bonded": "Al to 3 Al; N to 1 Al (×2); C to 1 Al", "bonds_to_the_slab_Å": {"Al1–Al(s)": [2.54, 3.16, 3.17], "N6–Al(s)": [2.03], "C7–Al(s)": [2.04], "N12–Al(s)": [2.03]}, "own_bonds_Å": {"Al1–N6": 1.95, "C2–N6": 1.47, "Al1–C7": 2.49, "N6–C7": 1.56, "C7–C8": 1.52, "Al1–N12": 1.95, "C7–N12": 1.56, "N12–C13": 1.47, "Al1–Cl17": 2.16}, "bader_charge_e": -1.94, "bader_charges_e": {"Al1": 1.33, "C2": 0.31, "N6": -1.47, "C7": -0.12, "C8": 0.03, "N12": -1.47, "C13": 0.31, "Cl17": -0.84}, "work_function_eV": {"clean": 3.36, "with_it": 4.15}, "largest_move_of_a_slab_atom_Å": 0.27, "poses_and_their_eV_above_it_on_the_structures_mesh": [["Al to 3 Al; N to 1 Al (×2); C to 1 Al", 0.0], ["Al to 4 Al and 1 Ru; N to 1 Al (×2); Cl to 1 Al", 0.2], ["Al to 4 Al and 1 Ru; N to 1 Al (×2)", 0.22], ["Al to 4 Al and 1 Ru; N to 1 Al", 0.23], ["Al to 4 Al and 1 Ru; N to 1 Al (×2)", 0.38]], "structure_Å": "Al1 0.00 0.00 2.41; C2 -2.21 1.90 3.04; H3 -1.56 2.79 3.01; H4 -2.22 1.52 4.07; H5 -3.23 2.23 2.77; N6 -1.69 0.91 2.07; C7 -2.41 -0.47 2.02; C8 -3.38 -0.66 3.17; H9 -2.93 -0.58 4.17; H10 -3.86 -1.66 3.10; H11 -4.20 0.07 3.10; N12 -1.22 -1.48 2.08; C13 -1.33 -2.59 3.04; H14 -0.39 -3.17 3.02; H15 -1.48 -2.25 4.07; H16 -2.15 -3.29 2.77; Cl17 0.61 0.12 4.48; Al(s) -0.77 -2.13 0.21; Al(s) -1.53 1.69 0.21; Al(s) 1.04 0.21 0.10; Al(s) -3.18 -0.63 0.13"}, "run_times": ["a search for a fragment's poses with the learned potential PET-MAD (101 atoms): 667 s on 16 vCPUs (AMD EPYC).", "relaxations with a learned potential, and not DFT (101 atoms): 19 s on one shared H100.", "rev-vdW-DF2 relaxation of a slab, 6 runs (84 to 101 atoms): 28 to 245 s each on 16 vCPUs (AMD EPYC, Intel Xeon).", "rev-vdW-DF2 single point on a slab, with a search for lower electronic states, 3 runs (84 to 101 atoms): 16 to 243 s each on 16 vCPUs (AMD EPYC).", "r²SCAN+rVV10 single point on a slab, with a search for lower electronic states, 2 runs (84 to 101 atoms): 105 to 197 s each on 16 vCPUs (AMD EPYC, Intel Xeon).", "optB88-vdW single point on a slab, with a search for lower electronic states, 2 runs (84 to 101 atoms): 30 to 240 s each on 16 vCPUs (AMD EPYC, Intel Xeon).", "RPBE single point on a slab, with a search for lower electronic states, 2 runs (84 to 101 atoms): 25 to 55 s each on 16 vCPUs (AMD EPYC, Intel Xeon).", "rev-vdW-DF2 force constants of an adsorbate by finite differences in the DFT code, 3 runs (101 atoms): 544 to 1,071 s each on 16 vCPUs (Intel Xeon)."]}